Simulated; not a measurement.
{"material": "amorphous SiO₂/largely crystalline HfO₂ with an oxide layer of 50% In and 50% U", "family": "dipole layers between amorphous silica and largely crystalline hafnia", "design": {"dopant": "U", "codopant": "In", "share": 50}, "added_cations_1e14_per_cm2": {"In": 3.63, "U": 3.63}, "method": "Learned potentials made this structure. NEP89 quenched the two films, and PET-MAD relaxed them, and then, with every mass set to 25 u, melted the middle of the stack at 5000 K, held it at 3200 K for 4.5 ps, cooled it to 1400 K in 9 ps and then to 100 K, and relaxed it. r²SCAN at 500 eV (PAW, Γ point, dipole correction) then relaxed it for up to 12 steps, towards 0.12 eV/Å. Atoms tagged 0 stayed where the potentials put them, and those tagged 2 moved as one body. The undoped stacks' and crystalline oxides' values were calculated beforehand in the DFT code, with the same PAW files. A threshold shift is the vacuum step of a blank, which is the same stack with a layer of HfO₂, less this stack's.", "check_against_measurements": "This method missed its check: for six elements, differences between mean shifts were 0.32 V off, where 0.25 was allowed and predicting no change gives 0.44. That supports a large change's direction, and not its size. The other quantities are unchecked. No measured shift was compared for In. No measured shift was compared for U.", "limits": "There is no silicon channel, gate metal or fixed charge, and the layer was put at the interface by hand. The potentials have no explicit long-range electrostatics. PET-MAD's energies favour large dipoles more than r²SCAN's do, so it probably exaggerates differences between layers. The slab's free faces can set its gap. The melt's height is fixed by an assumed volume for each oxide, which the added thickness mostly repeats.", "note": "This is one small glass. Its step scatters from glass to glass by 0.6 to 1.2 V, depending on the layer, so only the mean of many is a prediction. A state's shares are as the DFT code divides it among the atoms, and another division would give other shares.", "zero_of_the_shifts": "The blank only adds HfO₂ to HfO₂, which should shift nothing, yet its vacuum step lies 0.26 ± 0.05 V from that of the stack with no layer, for an unknown cause. So the zero of these shifts is unsure by about that much, and those from the blank were mostly more negative than the measured ones. This layer's mean shift is negative from the blank and positive from the stack with no layer, so the calculation doesn't show which way it moves a threshold.", "threshold_shift_of_all_cells_V": {"mean": -0.14, "standard_error": 0.062, "cells": 125, "mean_from_the_stack_with_no_layer": 0.115}, "r2SCAN": {"vacuum_step_hafnia_less_silica_eV": -0.961, "slab_gap_eV": 1.532, "highest_filled_state_shares": {"Si": 0.0, "O": 0.95, "Hf": 0.05, "In": 0.0, "U": 0.0}, "lowest_empty_state_shares": {"Si": 0.0, "O": 0.1, "Hf": 0.0, "In": 0.0, "U": 0.9}, "threshold_shift_V": -1.014, "largest_force_left_eV_per_angstrom": 0.059, "dopants": {"In": {"effective_coordination_number": 4.8, "oxygen_bond_angstrom": 2.122, "share_of_its_oxygens_on_Si": 0.33, "share_of_its_oxygens_on_Hf": 0.56}, "U": {"effective_coordination_number": 4.26, "oxygen_bond_angstrom": 1.993, "share_of_its_oxygens_on_Si": 0.39, "share_of_its_oxygens_on_Hf": 0.28}}, "Si_O_Si_bridges": 40, "oxygens_on_one_Si": 16, "O_O_bonds": 0}, "structure_from_the_learned_potentials": {"cell_angstrom": [10.5, 10.5, 30.0], "elements": "Si Si O O O Si O Si Si O O Si O O Si O O O O O O Si O O Si Si Si Si O O O Si O O O O Si O Si O O O O O Si O O O Si O O Si O Si O O Si O O O Si O Si O O O O O Si O Si O O O O Hf O Hf O Hf O O Hf O Hf Hf O O Hf O O O Hf O Hf O Hf O O O Hf O Hf O Hf Hf O Hf O O O O O O O O O O O O Hf O O O O Hf Hf O O Hf O O O Hf Hf Hf O Hf O O Hf O O O O In O In O O O U O O U O O O O O U U O O O O O In In O", "tags": "01101100010001111011011010111101100111011111110010010011101000001100010021211111222212222112121221111122111221211121212122121212122221222111221111111111111111111111111111", "positions_angstrom": [[5.265, 9.789, 6.301], [7.337, 5.939, 9.286], [6.045, 9.489, 14.408], [4.364, 3.748, 6.706], [8.382, 5.478, 10.432], [4.74, 6.652, 13.431], [2.082, 4.79, 7.356], [4.171, 7.804, 8.314], [0.012, 1.104, 7.028], [5.356, 9.756, 10.767], [4.382, 6.175, 8.034], [0.307, 8.926, 6.036], [2.952, 1.602, 7.511], [8.797, 9.38, 14.317], [10.293, 7.606, 11.074], [7.571, 4.163, 15.303], [7.422, 4.021, 12.674], [5.263, 8.869, 7.679], [9.744, 3.594, 11.327], [8.253, 0.184, 18.72], [6.665, 4.502, 8.827], [5.345, 8.101, 10.73], [1.787, 2.923, 9.244], [0.81, 10.486, 6.14], [9.982, 8.368, 13.949], [8.231, 9.89, 6.273], [1.565, 9.557, 12.29], [10.38, 6.653, 16.646], [5.694, 9.559, 17.203], [3.962, 7.585, 14.46], [0.596, 0.721, 8.526], [6.651, 4.387, 14.041], [8.893, 1.775, 12.723], [3.448, 6.298, 5.665], [4.139, 8.991, 5.375], [9.583, 7.628, 12.542], [3.995, 0.117, 11.132], [7.32, 2.577, 10.533], [2.056, 1.378, 8.844], [0.989, 8.967, 13.694], [9.341, 8.154, 9.876], [5.288, 3.441, 14.109], [6.427, 7.186, 9.872], [1.247, 5.812, 16.348], [9.889, 4.878, 10.324], [4.35, 1.484, 11.92], [1.498, 8.148, 5.245], [10.365, 4.466, 8.833], [8.764, 1.017, 17.374], [6.758, 9.815, 5.615], [2.825, 8.132, 7.456], [6.072, 3.3, 9.747], [8.307, 6.558, 8.126], [2.994, 7.885, 5.848], [3.962, 7.904, 9.888], [2.974, 0.515, 9.888], [8.271, 2.945, 11.815], [8.932, 0.849, 6.665], [1.06, 8.603, 11.097], [9.318, 9.075, 5.347], [3.603, 5.219, 6.926], [0.397, 2.699, 6.918], [4.455, 2.186, 7.313], [5.073, 0.924, 6.476], [5.006, 3.904, 10.81], [0.339, 6.094, 10.81], [5.297, 2.321, 8.712], [10.45, 8.149, 7.455], [1.056, 3.74, 8.026], [5.295, 7.535, 12.202], [9.045, 8.014, 8.284], [8.076, 9.159, 7.706], [2.089, 5.645, 24.695], [5.453, 1.137, 19.467], [9.084, 5.644, 24.691], [9.127, 8.596, 19.098], [9.076, 9.88, 21.031], [3.846, 5.333, 20.486], [0.106, 7.462, 18.04], [7.215, 0.364, 20.567], [9.077, 2.835, 24.751], [2.083, 0.394, 24.701], [0.335, 1.686, 24.329], [0.339, 0.432, 22.745], [1.699, 0.541, 16.78], [9.091, 9.524, 23.232], [9.089, 0.396, 24.703], [0.334, 3.159, 22.943], [3.836, 6.934, 24.327], [2.349, 0.922, 18.723], [5.225, 6.775, 20.126], [5.586, 8.084, 24.754], [7.155, 6.132, 20.612], [5.582, 0.394, 24.688], [2.147, 8.438, 18.981], [7.344, 0.427, 22.745], [2.087, 4.272, 23.224], [9.098, 4.596, 21.165], [1.995, 4.4, 21.097], [2.283, 1.739, 20.978], [8.868, 3.388, 19.584], [5.562, 9.876, 21.215], [9.082, 4.27, 23.225], [7.322, 5.681, 22.745], [0.368, 5.777, 20.598], [3.826, 0.376, 20.508], [0.274, 4.452, 19.051], [5.579, 4.274, 23.228], [2.089, 2.836, 24.752], [7.51, 4.943, 19.05], [2.086, 8.086, 24.753], [9.266, 7.03, 20.422], [2.162, 9.606, 21.06], [8.404, 8.582, 17.07], [7.341, 8.405, 22.942], [1.651, 2.818, 17.155], [5.582, 5.642, 24.706], [7.174, 8.073, 19.537], [3.824, 0.425, 22.74], [5.625, 3.262, 17.118], [5.587, 9.516, 23.224], [5.579, 2.834, 24.752], [3.508, 4.057, 18.982], [3.837, 8.401, 22.934], [2.053, 6.839, 20.242], [3.831, 1.685, 24.321], [1.858, 2.962, 19.367], [3.833, 3.149, 22.926], [5.618, 4.586, 21.144], [7.336, 6.934, 24.329], [0.339, 8.405, 22.932], [0.341, 5.682, 22.74], [7.329, 3.154, 22.933], [0.584, 0.425, 20.686], [0.339, 6.938, 24.323], [2.088, 9.522, 23.226], [3.84, 5.678, 22.743], [5.346, 7.982, 18.447], [7.704, 2.216, 20.546], [3.515, 7.112, 18.032], [7.332, 1.688, 24.323], [9.091, 8.084, 24.755], [2.115, 9.084, 16.902], [10.098, 7.404, 15.236], [0.933, 0.565, 12.106], [7.055, 5.081, 17.017], [8.854, 2.663, 17.597], [10.457, 3.866, 16.603], [3.157, 9.687, 12.181], [1.942, 3.186, 11.925], [6.1, 5.933, 14.014], [0.473, 2.122, 13.315], [3.926, 9.297, 19.232], [0.41, 9.566, 19.231], [3.799, 3.348, 16.126], [9.23, 5.527, 16.874], [3.754, 5.469, 12.864], [10.43, 2.06, 19.803], [1.216, 1.019, 14.808], [10.399, 3.48, 14.54], [7.172, 8.99, 15.682], [3.799, 3.437, 12.478], [3.935, 5.175, 15.96], [2.73, 3.085, 14.307], [6.224, 6.971, 16.917], [7.536, 0.767, 16.334], [3.802, 1.367, 16.337], [5.711, 1.14, 17.438], [2.88, 7.142, 16.068], [10.218, 0.525, 16.95]]}, "structure_after_r2SCAN": {"cell_angstrom": [10.5, 10.5, 30.0], "elements": "Si Si O O O Si O Si Si O O Si O O Si O O O O O O Si O O Si Si Si Si O O O Si O O O O Si O Si O O O O O Si O O O Si O O Si O Si O O Si O O O Si O Si O O O O O Si O Si O O O O Hf O Hf O Hf O O Hf O Hf Hf O O Hf O O O Hf O Hf O Hf O O O Hf O Hf O Hf Hf O Hf O O O O O O O O O O O O Hf O O O O Hf Hf O O Hf O O O Hf Hf Hf O Hf O O Hf O O O O In O In O O O U O O U O O O O O U U O O O O O In In O", "tags": "01101100010001111011011010111101100111011111110010010011101000001100010021211111222212222112121221111122111221211121212122121212122221222111221111111111111111111111111111", "positions_angstrom": [[5.265, 9.789, 6.301], [7.335, 5.943, 9.281], [6.051, 9.494, 14.401], [4.364, 3.748, 6.706], [8.384, 5.49, 10.427], [4.739, 6.676, 13.404], [2.082, 4.79, 7.356], [4.171, 7.804, 8.314], [0.012, 1.104, 7.028], [5.352, 9.778, 10.745], [4.382, 6.175, 8.034], [0.307, 8.926, 6.036], [2.952, 1.602, 7.511], [8.822, 9.43, 14.287], [10.314, 7.63, 11.061], [7.556, 4.17, 15.279], [7.433, 4.04, 12.656], [5.263, 8.869, 7.679], [9.754, 3.619, 11.324], [8.278, 0.202, 18.689], [6.665, 4.502, 8.827], [5.351, 8.123, 10.715], [1.792, 2.924, 9.239], [0.81, 10.486, 6.14], [9.987, 8.395, 13.923], [8.231, 9.89, 6.273], [1.575, 9.58, 12.299], [10.365, 6.676, 16.604], [5.708, 9.568, 17.166], [3.94, 7.586, 14.434], [0.596, 0.721, 8.526], [6.65, 4.411, 14.013], [8.937, 1.82, 12.742], [3.448, 6.298, 5.665], [4.139, 8.991, 5.375], [9.593, 7.657, 12.519], [4.0, 0.138, 11.131], [7.332, 2.573, 10.535], [2.056, 1.378, 8.844], [1.005, 8.972, 13.696], [9.354, 8.163, 9.87], [5.274, 3.471, 14.063], [6.427, 7.194, 9.865], [1.23, 5.836, 16.287], [9.893, 4.902, 10.314], [4.37, 1.514, 11.906], [1.498, 8.148, 5.245], [10.365, 4.466, 8.833], [8.77, 1.037, 17.342], [6.758, 9.815, 5.615], [2.825, 8.132, 7.456], [6.082, 3.296, 9.745], [8.307, 6.558, 8.126], [2.994, 7.885, 5.848], [3.959, 7.909, 9.889], [2.97, 0.528, 9.899], [8.286, 2.966, 11.809], [8.932, 0.849, 6.665], [1.084, 8.624, 11.101], [9.318, 9.075, 5.347], [3.603, 5.219, 6.926], [0.397, 2.699, 6.918], [4.455, 2.186, 7.313], [5.073, 0.924, 6.476], [5.026, 3.917, 10.815], [0.348, 6.11, 10.805], [5.297, 2.321, 8.712], [10.45, 8.149, 7.455], [1.056, 3.74, 8.026], [5.3, 7.577, 12.193], [9.045, 8.014, 8.284], [8.076, 9.159, 7.706], [2.101, 5.634, 24.669], [5.465, 1.13, 19.433], [9.096, 5.634, 24.666], [9.137, 8.6, 19.064], [9.089, 9.87, 20.991], [3.875, 5.314, 20.463], [0.11, 7.463, 18.004], [7.227, 0.356, 20.552], [9.09, 2.824, 24.725], [2.095, 0.383, 24.675], [0.347, 1.675, 24.303], [0.351, 0.422, 22.72], [1.715, 0.543, 16.785], [9.103, 9.513, 23.206], [9.101, 0.385, 24.677], [0.347, 3.148, 22.917], [3.848, 6.924, 24.301], [2.411, 0.95, 18.677], [5.238, 6.753, 20.078], [5.598, 8.074, 24.728], [7.17, 6.131, 20.586], [5.594, 0.383, 24.662], [2.147, 8.433, 18.992], [7.356, 0.416, 22.719], [2.099, 4.261, 23.198], [9.114, 4.586, 21.132], [2.005, 4.385, 21.057], [2.28, 1.721, 20.951], [8.865, 3.372, 19.571], [5.572, 9.864, 21.18], [9.094, 4.259, 23.2], [7.334, 5.67, 22.719], [0.373, 5.765, 20.579], [3.844, 0.366, 20.482], [0.281, 4.453, 19.006], [5.591, 4.264, 23.202], [2.101, 2.826, 24.726], [7.522, 4.941, 19.024], [2.098, 8.076, 24.727], [9.286, 7.028, 20.38], [2.166, 9.6, 21.013], [8.442, 8.627, 17.032], [7.353, 8.394, 22.916], [1.666, 2.842, 17.129], [5.594, 5.632, 24.68], [7.181, 8.077, 19.497], [3.836, 0.414, 22.714], [5.618, 3.268, 17.059], [5.599, 9.505, 23.198], [5.591, 2.824, 24.726], [3.522, 4.045, 18.935], [3.849, 8.39, 22.909], [2.052, 6.829, 20.222], [3.843, 1.674, 24.295], [1.865, 2.965, 19.368], [3.845, 3.138, 22.901], [5.629, 4.573, 21.11], [7.348, 6.923, 24.303], [0.351, 8.394, 22.906], [0.353, 5.671, 22.714], [7.341, 3.144, 22.907], [0.576, 0.418, 20.668], [0.351, 6.928, 24.297], [2.1, 9.512, 23.2], [3.853, 5.667, 22.718], [5.346, 7.982, 18.42], [7.697, 2.211, 20.523], [3.511, 7.11, 18.003], [7.344, 1.677, 24.297], [9.103, 8.074, 24.729], [2.12, 9.104, 16.886], [10.058, 7.414, 15.196], [0.914, 0.579, 12.124], [7.058, 5.1, 16.994], [8.836, 2.683, 17.572], [10.459, 3.897, 16.639], [3.165, 9.729, 12.2], [1.954, 3.173, 11.896], [6.098, 5.953, 13.976], [0.502, 2.158, 13.326], [3.932, 9.286, 19.207], [0.423, 9.59, 19.173], [3.757, 3.37, 16.163], [9.214, 5.555, 16.836], [3.762, 5.496, 12.805], [10.442, 2.054, 19.769], [1.263, 1.046, 14.774], [10.394, 3.474, 14.563], [7.193, 9.001, 15.656], [3.799, 3.459, 12.466], [3.932, 5.179, 15.956], [2.708, 3.146, 14.271], [6.232, 6.994, 16.872], [7.544, 0.781, 16.296], [3.792, 1.404, 16.3], [5.726, 1.143, 17.412], [2.862, 7.176, 16.052], [10.234, 0.585, 16.91]]}, "run_times": ["melt and quench of 2 cells with the learned potential PET-MAD, 64 runs (170 atoms): 2,720 to 5,560 s each on 4 vCPUs (AMD EPYC, Intel Xeon).", "r²SCAN relaxation, 128 runs (170 atoms): 458 to 3,159 s each on 16 vCPUs (AMD EPYC, Intel Xeon).", "HSE06 single point, 4 runs (170 atoms): 828 to 1,350 s each on 16 vCPUs (AMD EPYC, Intel Xeon)."]}